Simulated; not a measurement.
{"formula": "Mg2Pb", "space_group": "Fm-3m", "property": "the elastic constants, and the bulk, shear and Young's moduli, in HSE06+D3", "method": {"name": "small strains in HSE06, starting from the crystal as relaxed in HSE06+D3", "program": "dft", "run_in": "HSE06+D3", "as_run": ["The DFT code strained the relaxed crystal in HSE06+D3. Its stresses aren't corrected for its coarse k-mesh, since r²SCAN may not hold this insulator's state."], "in_general": "The crystal is relaxed in HSE06, with D3 dispersion if its ground state is in HSE06+D3 or has layers, chains or molecules, and strained slightly along each independent direction, in its magnetic order. Each cell's atoms are relaxed on a coarse k-mesh, and r²SCAN's change of stress on a fine one corrects for that, except in magnetic, correlated or nearly gapless insulators. The moduli are Hill's means at 0 K. The DFT code relaxes the crystal and each strained cell's atoms, and gives the stresses. Our own scripts combine them and fit the constants."}, "notes": ["The DFT code strained the relaxed crystal in HSE06+D3. Its stresses aren't corrected for its coarse k-mesh, since r²SCAN may not hold this insulator's state."], "structure": {"cell": {"a": 6.693}, "sites": [["Mg", "8c", 0.25, 0.25, 0.25], ["Pb", "4a", 0, 0, 0]], "relaxed_in": "HSE06+D3", "starting_structure": "a measured one from the Crystallography Open Database"}, "values": {"bulk_modulus_in_HSE06+D3_in_GPa": 49, "shear_modulus_in_HSE06+D3_in_GPa": 35, "Young's_modulus_in_HSE06+D3_in_GPa": 85}, "notes_on_the_results": {"notes": ["Elastic constants in GPa (atoms relaxed under strains of about 1%): C₁₁ = 87.7, C₁₂ = 29.0, C₄₄ = 39.7.", "A polycrystal, by Hill's mean: bulk modulus 48.5 GPa, shear modulus 35.2 GPa, Young's modulus 85.0 GPa, Poisson's ratio 0.21."]}, "run_times": {"this_calculation": ["HSE06+D3 relaxation in a fixed cell for the elastic constants, 3 runs (3 atoms, 5×5×5 k-mesh): from 8 s (1 step) to 61 s (4 steps) on 16 vCPUs, summing to 91 s."]}}